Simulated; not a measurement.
{"formula": "Bi10Te3", "space_group": "R-3m", "property": "Bader charges", "method": {"name": "r²SCAN+rVV10, with Bader's analysis of the density", "program": "our DFT code", "known_error": "In our tests on over 100 crystals, our DFT code's and VASP's mean charges of an element differed by 0.01 e in the median, and by about 0.3 e at most, in perchlorates, where our DFT code's match a calculation with all the electrons."}, "notes": ["Sites are numbered by element in the order of the structure's list, and are given only where an element's atoms differ by 0.05 e or more.", "A Bader charge is not an oxidation state: in a salt it's usually smaller, and in an alloy it also counts how the atoms share the space.", "Our own script averages the atoms' charges, and gives any maximum of the density on a bond between two like atoms of a non-metal or metalloid to those atoms.", "Electrons between the atoms, as in an electride, count as an atom's unless the density has a maximum there.", "The values leave out spin–orbit coupling."], "caution": "The crystal's structure or ground state is in some doubt; see the notes after the results.", "structure": {"cell": {"a": 4.479, "c": 79.281}, "sites": [["Bi", "6c", 0, 0, 0.0784], ["Bi", "6c", 0, 0, 0.151], ["Bi", "6c", 0, 0, 0.2344], ["Bi", "6c", 0, 0, 0.3083], ["Bi", "6c", 0, 0, 0.4638], ["Te", "3a", 0, 0, 0], ["Te", "6c", 0, 0, 0.3795]], "relaxed_in": "r²SCAN+rVV10", "starting_structure": "a calculated one, made by putting other elements into a structure from the Materials Project or the Crystallography Open Database and relaxing it with the learned potential PET-OMat"}, "values": {"mean_charges_e": {"Bi": 0.16, "Te": -0.54}, "charges_of_unlike_sites_e": {"Bi1": 0.1, "Bi2": 0.0, "Bi3": -0.03, "Bi4": 0.73, "Bi5": 0.01, "Te1": -0.65, "Te2": -0.48}, "mean_basin_volumes_Å3": {"Bi": 34.3, "Te": 38.8}}, "ground_state": {"method": "r²SCAN+rVV10", "program": "our DFT code", "energy_above_hull_meV_per_atom": 6, "magnetic_order": "none"}, "notes_on_the_results": {"notes": ["The remaining notes are on the crystal's structure and ground state.", "The ground state's bands, in r²SCAN+rVV10, touch or overlap only slightly, and that functional can close a real gap."]}, "run_times": {"this_property": ["Our DFT code, r²SCAN+rVV10 single point with Bader charges (13 atoms, 100 k-points): 27 s on 4 vCPUs (AMD EPYC)."]}}